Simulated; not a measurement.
{"film": "amorphous In–Ga oxide (In:Ga = 1:5)", "defect": "one F in place of an O", "series": "F atoms in place of O in amorphous In–Ga oxide (In:Ga = 1:5), from site to site", "method": "Plane-wave PAW DFT in our DFT code, at the one k-point (¼, ¼, ¼) and at the film's own fixed lattice. r²SCAN found the structures, with the middle of a smooth cutoff at 330 eV in the searches and then at 540 eV. HSE06, DD-PBE0 and HISS are single points at those structures, at 510 eV. DD-PBE0 has 1/ε∞ = 0.298 of exact exchange, by the film's calculated ε∞, and HISS is a double range-separated hybrid. An even number of electrons was relaxed without spin, and then tested for a lower magnetic state in r²SCAN, but not in the hybrids. \"HSE06, relaxed\" is no single point, but has each structure converged again in HSE06. At each charge DFT relaxed starting structures about the site. Where a first round of those gave a form of the wanted sort, with an even number of electrons, a learned potential proposed more. The lowest form of that sort was taken, which needn't be the lowest in the cell. Where hops were searched, it then settled, step by step, into any lower minimum that it reaches with its charge kept, either over less than 0.2 eV or, if that minimum is no hop away, by a way no higher than its lowest hop. The film wasn't annealed about it. At +1 it's the ion F⁻ at the chosen O's site, or within 2.5 Å of it. At −1, r²SCAN searched for a form that traps two further electrons on metals, of which one lies within 4.2 Å of that site or of the ion. Where there is none, or the level (+1/−1) lies over the conduction edge, it's a shallow donor as far as this search shows, and any such trap is at most metastable. Its starts had the ion at or beside its site, so that form and level are for an ion that has had no time to diffuse away. Parting into a neutral vacancy and a distant ion is often lower, and is estimated apart, where both were calculated. That adds the vacancy's formation energy to that of the added ion that is its cell's lowest in r²SCAN, with no interaction or barrier. Charge 0 wasn't searched, since all three traps of one electron that we tested gave it to the band in a larger cell. A formation energy has the Fermi level at the same method's conduction edge, counts F from ½F₂ and O from ½O₂ at rest, and has Kumagai and Oba's correction for a charge's images. A level (q/q′) is the Fermi level at which those charges' lowest forms tie. Unless they say otherwise, levels are counted from the same method's conduction edge in the perfect cell, with its atoms at rest, so a positive one is in the band. The valence edge is that cell's highest filled level, and a level under it means that the holes would rather be in the band. Two charges' forms may lie at different places, and what is calculated from both then includes the energy of that move. The edges are from a 2×2×2 mesh through Γ. Electrons that spread over more than a quarter of the atoms are the band's, and give no value. Atoms' charges and spins, lengths and harmonic wavenumbers are r²SCAN's, the last with all but the defect's own atoms held. A free energy adds the ideal gases, those atoms' modes and an O₂'s spin states, less the chosen O's three modes for each O of the film that those atoms include or replace, and no other change in the film's vibrations or edges. To see whether the glass itself had relaxed, each of r²SCAN's forms was undone and relaxed, which can miss a gain. A form one hop away wasn't, and may include one. It's the end of a hop that was recorded, and others may end lower. In, Ga and Zn count as bonded to O, F or N within 2.65, 2.35 and 2.5 Å, and to Cl within 0.35 more. Two anions are bonded within 2.1 Å, or 2.3 with Cl. A metal's count of O leaves out an added O₂. Its bond to O is broken or made if it passes that length by 0.15 Å on both sides. Coordinates are in Å from the middle of the defect's anions, or from the O that has most of a lone hole, as are a form's distances to the chosen site and to other forms. The film's change leaves out any atom that is added or taken out, with its bonds.", "film's_making": "The film is modelled by 8 cubic, periodic and stoichiometric cells of 180 atoms, with no surface and no hydrogen of their own. A learned potential cooled each from a melt, at 10 K/ps from 1,900 to 700 K, at no pressure. r²SCAN relaxed the cells to zero pressure, though a cube keeps a shear stress of about 1 GPa, and aged them: it put a vacancy (neutral, and +2) or a proton at each O, or a hydride beside each metal atom, relaxed, undid that and relaxed again, and kept any form that was over 0.04 eV lower with no O–O or metal–metal bond. A wider search can still find lower ones. A sputtered or ALD film isn't made so, and its structure may differ.", "known_errors": "At 30 sites of ten such defects in three compositions, r²SCAN's search was repeated with up to twice the starts and other random shakes. Of their 55 forms, 51 kept their energy within 0.05 eV. The other four differed by 0.3 to 0.5 eV (20 to 35% of r²SCAN's mean gap), two each way, so a search can miss a lower form. The two that fell were among the five traps beside F or Cl, so the level (+1/−1) may well be too high, there by 0.15 eV. In cells four times as large, relaxed again in r²SCAN at the lower cutoff and with no new search, 55 formation energies moved by 0.13 eV, and 39 levels by 0.12 (root mean squares; both about 9% of that gap). Those of charged added O, of two holes and of two trapped electrons moved by up to 0.5. At the same structures, 16 r²SCAN levels differed in VASP by 0.04 eV, and 47 formation energies by 0.08 (root mean squares; 3 and 6% of that gap). From each method's conduction edge, 27 two-electron levels of added O, and of N, F or Cl in an O's place, lay on average 0.60 eV higher in r²SCAN than in the RPA with G₀W₀'s edge, and 0.42 higher in HSE06 (20 and 14% of G₀W₀'s gap). DD-PBE0's and HISS's differed from the RPA's by 2 and 4% of it (root mean squares).", "lab_check": "No energy or level of this defect in an amorphous film was compared with a measurement, so those and their trends with composition are unchecked. In crystals, the enthalpies of making ZnF₂ and GaF₃ from their metals' oxides and F₂, with O₂ given off, were compared with measured ones, at 298 K and with r²SCAN's harmonic modes. HSE06's were 2.5% off (0.05 eV for each F; a root mean square), within our bar of 0.2 eV, r²SCAN's and DD-PBE0's 3%, and HISS's 6%. In crystalline In₂O₃ and ZnO, r²SCAN's search found no form that traps further electrons. That agrees with measured films of In₂O₃ and (Mg,Zn)O, in which F is a shallow donor, though most of their F gives no carrier. HSE06's gap of amorphous InGaZnO₄ is 21% under measured ones, and DD-PBE0's and HISS's are 8 to 9% over.", "cell": {"atoms": "In12 Ga60 O108", "side_Å": 13.06, "film's_density_g/cm³": 5.5}, "site": "cell 4, site 73 (Ga3), an O that was chosen at random, apart from its cell's others", "that_O_in_the_perfect_film": {"its_metals_(and_how_many_O_each_has)": "Ga at 1.85 Å (4 O), Ga at 1.85 Å (4 O), Ga at 1.89 Å (5 O)", "Bader_charge_e": -1.31, "electron's_potential_energy_over_the_mean_at_O_eV": -0.51, "atoms_within_3.5_Å_of_it_xyz": "O 0.00 0.00 0.00; Ga -0.04 -0.90 -1.62; Ga 0.68 1.72 -0.04; Ga -0.23 -1.00 1.59; O -0.28 -2.57 0.36; O -0.45 0.77 2.57; O -0.90 2.73 0.05; O 1.63 1.78 -1.60; O -0.27 0.37 -2.95; O 2.09 1.97 1.20; O 1.62 -1.64 -2.13; O 1.27 -1.55 2.53; O -1.13 -2.34 -2.15"}, "cell's_gap_eV": {"r²SCAN": 2.01, "HSE06": 3.14, "DD-PBE0": 4.34, "HISS": 4.18, "HSE06, relaxed": 3.17}, "calculated_static_permittivity_in_the_correction": 11.8, "charges": [{"charge": "+1", "starting_structures": "23, of which 1 went to another place or bonding", "it_is": "a fluoride ion", "its_anions": [{"atom": "F", "its_metals_(and_how_many_O_each_has)": "Ga at 1.99 Å (4 O), Ga at 2.03 Å (4 O)", "Bader_charge_e": -0.79}], "from_the_chosen_site_Å": 0.62, "film's_change": {"furthest_move": "O by 1.02 Å", "move_over_0.5_Å": "6 O and 2 Ga", "bonds_broken": "2 In–O and 6 Ga–O", "bonds_made": "5 Ga–O"}, "atoms_within_3.5_Å_xyz": "F 0.00 0.00 0.00; Ga 0.33 -1.40 -1.37; Ga 1.22 1.61 0.08; Ga 0.16 -1.40 1.92; O 0.45 -2.36 0.35; O -0.45 2.45 0.27; O 2.07 1.14 -1.45; O 0.14 -0.19 -2.76; O -0.13 0.28 2.80; O 2.25 0.84 1.48; Ga -2.13 2.06 -0.50; O -3.25 0.78 0.13; O -2.49 -0.63 -2.23", "its_own_atoms'_wavenumbers_cm⁻¹": [412, 270, 214], "formation_energy_eV": {"r²SCAN": -0.16, "HSE06": 0.06, "DD-PBE0": 0.53, "HISS": 0.39, "HSE06, relaxed": 0.1}, "of_which_the_images'_correction_in_r²SCAN_eV": 0.15, "to_add_for_a_free_energy_eV": {"against": "1 bar of F₂ and 0.2 bar of O₂"}}, {"charge": "−1", "starting_structures": "54, of which 17 shared their charge with a band, or had no bond to hold it", "it_is": "a fluoride ion, with two electrons trapped near it", "its_anions": [{"atom": "F", "its_metals_(and_how_many_O_each_has)": "Ga at 1.94 Å (4 O), In at 2.26 Å (4 O)", "Bader_charge_e": -0.81}], "trapped_electrons": {"of_the_highest_filled_level": "Ga with 3 O has 24% (and gains 0.78 e), Ga with 4 O has 13% (and gains 0.39 e)", "closest_of_those_metals": "Ga–Ga at 2.60 Å, against 3.14 in the perfect film"}, "from_the_chosen_site_Å": 2.91, "film's_change": {"furthest_move": "O by 0.60 Å", "move_over_0.5_Å": "2 O", "bonds_broken": "1 In–O and 1 Ga–O", "bonds_made": "3 Ga–O"}, "atoms_within_3.5_Å_xyz": "F 0.00 0.00 0.00; Ga 0.74 1.39 1.14; In 0.61 -1.80 -1.23; O 1.48 0.12 2.23; O -0.92 2.15 1.34; O 0.03 -2.61 0.71; O 1.61 2.19 -0.27; O -1.38 -1.32 -1.97; O 2.50 -0.94 -0.85; Ga -2.30 1.67 0.06; O -1.31 2.23 -1.43; In 0.40 -1.66 2.56; Ga 2.80 0.92 -1.02; Ga -2.93 -0.49 -1.24; Ga 0.49 2.60 -1.83; O 1.56 1.19 -2.58; O -2.91 -1.73 0.41", "its_own_atoms'_wavenumbers_cm⁻¹": [414, 254, 190], "trapped_electrons'_Kohn–Sham_level_from_the_conduction_edge_eV": {"r²SCAN": -0.9, "HSE06": -1.57, "DD-PBE0": -2.61, "HISS": -2.16, "HSE06, relaxed": -1.57}, "formation_energy_eV": {"r²SCAN": 0.9, "HSE06": 0.8, "DD-PBE0": 0.39, "HISS": 0.74, "HSE06, relaxed": 0.75}, "of_which_the_images'_correction_in_r²SCAN_eV": 0.12, "to_add_for_a_free_energy_eV": {"against": "1 bar of F₂ and 0.2 bar of O₂", "100 °C": -0.08}}], "between_the_charges'_forms_in_r²SCAN_Å": {"+1 and −1": 3.4}, "levels_from_the_conduction_edge_eV": {"(+1/−1)": {"r²SCAN": 0.53, "HSE06": 0.37, "DD-PBE0": -0.07, "HISS": 0.18, "HSE06, relaxed": 0.33}}, "stablest_of_these_charges_at_the_conduction_edge,_before_any_hop": {"r²SCAN": "+1", "HSE06": "+1", "DD-PBE0": "−1", "HISS": "+1", "HSE06, relaxed": "+1"}, "those_methods_agree_on_it": false, "formation_energy_of_this_site's_bare_vacancy,_before_any_settling_elsewhere,_by_charge_eV": {"+2": {"r²SCAN": 4.6, "HSE06": 4.89, "DD-PBE0": 5.98, "HISS": 6.09, "HSE06, relaxed": 4.95}, "0": {"r²SCAN": 4.31, "HSE06": 4.16, "DD-PBE0": 4.29, "HISS": 4.65, "HSE06, relaxed": 4.17}}, "energy_of_filling_it_from_½F₂,_with_electrons_at_the_conduction_edge_eV": {"from charge 0 to +1": {"r²SCAN": -4.47, "HSE06": -4.1, "DD-PBE0": -3.76, "HISS": -4.26, "HSE06, relaxed": -4.07}, "from charge +2 to +1": {"r²SCAN": -4.76, "HSE06": -4.83, "DD-PBE0": -5.45, "HISS": -5.7, "HSE06, relaxed": -4.85}}, "if_it_parts_into_that_vacancy_and_a_distant_ion": {"added_ions_compared_in_this_cell": 2, "formation_energy_of_the_lowest_at_−1_eV": {"r²SCAN": -3.68, "HSE06": -3.63, "DD-PBE0": -4.16, "HISS": -4.15, "HSE06, relaxed": -3.65}, "its_sum_with_the_neutral_vacancy's_eV": {"r²SCAN": 0.63, "HSE06": 0.53, "DD-PBE0": 0.13, "HISS": 0.5, "HSE06, relaxed": 0.52}, "that_sum_over_the_searched_form_at_−1_eV": {"r²SCAN": -0.27, "HSE06": -0.27, "DD-PBE0": -0.26, "HISS": -0.25, "HSE06, relaxed": -0.23}, "level_(+1/−1)_with_that_sum,_from_the_conduction_edge_eV": {"r²SCAN": 0.39, "HSE06": 0.23, "DD-PBE0": -0.2, "HISS": 0.06, "HSE06, relaxed": 0.21}}, "notes": ["At charge +1, this is the form into which it settled while its hops were searched, 0.07 eV under the first search's lowest in r²SCAN. ", "At charge −1 the ion lies 2.9 Å from its site, so that form may be better seen as an added ion near a neutral vacancy.", "At charge +1, the film doesn't go back once the defect is undone, but in r²SCAN stays 0.28 eV over where it began.", "In r²SCAN, HSE06, HISS and relaxed HSE06 it's a shallow donor here, unless the ion can leave its site behind, and this form at −1 is at most metastable."], "note_on_the_runs": "A run of rough relaxations has up to four, with the time of all and the steps of the longest.", "run_times": ["rough r²SCAN relaxations of a search, in our DFT code, 38 runs (180 atoms): 122 to 2,172 s each on 4 vCPUs (AMD EPYC, AMD EPYC 9755, Intel Xeon).", "relaxations with a learned potential, and not DFT (180 atoms): 5 s on one shared H100.", "r²SCAN relaxation and single point, in our DFT code, 5 runs (180 atoms): 192 to 494 s each on 8 vCPUs (AMD EPYC, AMD EPYC 9755, Intel Xeon, Intel Xeon 6975P-C).", "single points in HSE06, DD-PBE0, HISS, with the search for lower states, in our DFT code, 3 runs (180 atoms): 46 to 57 s each on one H100.", "HSE06 relaxation and single point, in our DFT code, 3 runs (180 atoms): 24 to 31 s each on one H100.", "r²SCAN force constants by finite differences, in our DFT code, 4 runs (180 atoms): 247 to 645 s each on 8 vCPUs (AMD EPYC, AMD EPYC 9755, Intel Xeon).", "the molecule F₂ in each method, with its modes, in our DFT code (2 atoms): 280 s on 8 vCPUs (Intel Xeon).", "the molecule O₂ in each method, in our DFT code (2 atoms): 52 s on one H200.", "rough r²SCAN relaxations of a search, in our DFT code (180 atoms): 13 s on one H200.", "r²SCAN relaxation and single point, in our DFT code (180 atoms): 11 s on one H200.", "single points in HSE06, DD-PBE0, HISS, with the search for lower states, in our DFT code (180 atoms): 37 s on one H200.", "HSE06 relaxation and single point, in our DFT code (180 atoms): 20 s on one H200.", "single points in r²SCAN, HSE06, DD-PBE0, HISS, with the search for lower states, in our DFT code (180 atoms): 137 s on one H200.", "single points in HSE06, with the search for lower states, in our DFT code (180 atoms): 36 s on one H200."]}